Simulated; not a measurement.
{"formula": "MgH2", "space_group": "P4_2/mnm", "property": "the gap in a hybrid made for molecules, with unscreened exchange at long range", "method": {"name": "a long-range corrected hybrid, starting from the crystal as relaxed in r²SCAN", "program": "dft", "settings": {"hybrid": "LC-wPBE"}, "run_in": "LC-ωPBE", "as_run": ["The DFT code calculated the crystal as relaxed in r²SCAN, with no atom moved, in LC-ωPBE, which has no exact exchange at short range and 100% at long range, on PBE."], "in_general": "CAM-B3LYP (Yanai et al., 2004) and LC-ωPBE (Vydrov and Scuseria, 2006) lack a crystal's screening. Spin–orbit coupling and zero-point motion are left out. Allowing for those, in our tests CAM-B3LYP's gaps were 1 to 3 eV too wide in semiconductors and main-group oxides, and LC-ωPBE's 4 to 5, reaching 5 and 7 with partly filled d shells. CAM-B3LYP was within about 1 eV in alkali halides and alkaline-earth fluorides. The DFT code gives the levels and the moments. Our own scripts find the band edges, taking levels between the k-mesh's points from a like hybrid of shorter range."}, "notes": ["The DFT code calculated the crystal as relaxed in r²SCAN, with no atom moved, in LC-ωPBE, which has no exact exchange at short range and 100% at long range, on PBE."], "structure": {"cell": {"a": 4.484, "c": 2.997}, "sites": [["Mg", "2a", 0, 0, 0], ["H", "4f", 0.3047, 0.3047, 0]], "relaxed_in": "r²SCAN", "starting_structure": "a measured one from the Crystallography Open Database"}, "values": {"band_gap_by_LC-ωPBE_in_eV": 9.96}, "notes_on_the_results": {"notes": ["Band gap (LC-ωPBE): 9.96 eV, indirect, from a point near k = (0.14, 0.14, 0.04) to a point near k = (0.4, 0.4, 0.5). The least direct gap is 10.98 eV, at a point near k = (0.23, 0, 0). r²SCAN's own gap is 4.38 eV, and its least direct gap is 5.26 eV. Here k is in the reciprocal axes of the conventional cell."]}, "run_times": {"this_calculation": ["LC-ωPBE single point (6 atoms, 108 k-points): 5 s on 16 vCPUs (AMD EPYC).", "The DFT code, double-range-separated hybrid single point with band energies (6 atoms, 108 k-points, bands at 6 k-points): 6 s on 16 vCPUs (AMD EPYC).", "Together these used 2.9 vCPU-minutes."]}}